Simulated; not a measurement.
{"formula": "NaAgZnF4", "space_group": "Imma", "property": "self-trapping of a carrier as a small polaron", "of": {"carrier": "electron"}, "method": {"name": "r²SCAN supercell at one k-point, searched from several distortions in PBEsol, with the carrier's self-interaction avoided by taking its energy from an orbital of the distorted, neutral cell and its forces from a run with a twentieth of it", "program": "VASP 6.6.1, with our DFT code for the permittivities", "known_error": "In 34 cases in oxides and halides, of which only three were free holes, it agreed with measurement on whether a carrier traps itself."}, "notes": ["A starting distortion around a single atom was calculated for Ag and Zn, and for no other element.", "Only a few of the crystal's bonds and sites were distorted, so a trap elsewhere isn't ruled out.", "The remaining notes are on the crystal's structure and ground state.", "r²SCAN puts Cu's and Ag's filled d levels too high, so such a compound's gap is typically 1 to 2 eV too narrow, and can close."], "values": {"trapping_energy_eV": 0.0}, "structure": {"cell": {"a": 6.292, "b": 6.698, "c": 9.392}, "sites": [["Na", "4a", 0, 0, 0], ["Ag", "4e", 0, 0.25, 0.6296], ["Zn", "4c", 0.25, 0.25, 0.25], ["F", "8h", 0, 0.0468, 0.244], ["F", "8i", 0.2338, 0.25, 0.0404]], "relaxed_in": "r²SCAN", "starting_structure": "a calculated one from the Alexandria database"}, "ground_state": {"method": "r²SCAN", "program": "our DFT code", "energy_above_hull_meV_per_atom": 48, "magnetic_order": "none"}, "notes_on_the_results": {"notes": ["The supercell has 84 atoms, and its images lie 11.3 Å apart. In that cell, at one mean-value k-point, away from Γ, VASP relaxed three starting distortions with PBEsol, in which none bound the electron, and then the likeliest of them with r²SCAN. In r²SCAN, at that k-point, the undistorted cell's lowest empty orbital is 53% on Ag, 27% on F and 18% on Zn, counting only what lies within spheres about the atoms, which would miss much of it if it is s-like.", "No self-trapped electron was found. From the likeliest starting structure it spread too far to count as localised in both functionals, even when the forces that it exerts on the atoms were artificially increased. So the trapping energy is given as 0. A large polaron, wider than the cell, isn't ruled out."]}, "run_times": {"this_property": ["Our DFT code, r²SCAN single point (14 atoms, 48 k-points): 10 s on 4 vCPUs (Intel Xeon).", "Our DFT code, r²SCAN DFPT Γ-point phonons, permittivity and Born charges with their ground state (14 atoms, 72 k-points, further k-points of its own for the field's response): 79 s on 16 vCPUs (Intel Xeon).", "pydefect, finite-size charge corrections: 3 s on 4 vCPUs (AMD EPYC)."]}}